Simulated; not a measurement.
{"formula": "K2FeNpO6", "space_group": "Fm-3m", "property": "magnetic ground state among collinear orders", "method": {"name": "r²SCAN+U (U = 2.5 eV on Fe)", "program": "dft", "known_error": "On oxides and halides with a U in our tests, it told rightly whether a magnet has a net moment or is an antiferromagnet in 158 of 184, missed measured ordered moments by 0.3 μB on average, and gave an order to 10 of 11 that really have none."}, "notes": ["The moments are spins alone, and a site's is that within a sphere whose radius is about 0.4 of its atom's shortest bond.", "The values with spin–orbit coupling rest on a further run, with no atom moved and the spins started along c. All the others leave it out.", "In our tests on oxides, the gap in r²SCAN with a U missed measured ones by 0.5 eV on average, and was about as often too wide as too narrow.", "With spin–orbit coupling a gap in r²SCAN+U is usually too narrow, so it needn't be nearer the real one than the gap without."], "caution": "Some of these results are doubtful; see the notes after them.", "values": {"magnetic_order": "antiferromagnetic", "kind_of_order_is_decided_in_this_method": true, "net_moment_μB_per_formula_unit": 0.0, "site_moments_μB": {"Fe": [3.98, -3.98], "Np": [0.08, -0.08], "O": [0.06, -0.06]}, "with_spin_orbit": {"sizes_of_spin_moments_μB": {"Fe": 3.97}}, "without_it_on_the_same_k_points": {"sizes_of_spin_moments_μB": {"Fe": 3.98}}, "list_of_orders": [{"order": "the ground state's order (spins opposed in 2/3 of the Fe–Fe pairs at 5.73 Å)", "energy_meV_per_magnetic_atom": -6.9}, {"order": "parallel spins", "energy_meV_per_magnetic_atom": 0}, {"order": "spins opposed in half of the Fe–Fe pairs at 5.73 Å", "energy_meV_per_magnetic_atom": 16.7}, {"order": "no moments", "energy_meV_per_magnetic_atom": 2870}]}, "structure": {"cell": {"a": 8.105}, "sites": [["K", "8c", 0.25, 0.25, 0.25], ["Fe", "4a", 0, 0, 0], ["Np", "4b", 0.5, 0.5, 0.5], ["O", "24e", 0.2508, 0, 0]], "relaxed_in": "r²SCAN+U (U = 2.5 eV on Fe)", "starting_structure": "a calculated one from the Alexandria database"}, "ground_state": {"method": "r²SCAN+U", "program": "dft", "energy_above_hull_meV_per_atom": 44}, "notes_on_the_results": {"notes": ["By their coarse meshes of k-points, the list's energies can be several meV off.", "Spins are opposed in 2/3 of the Fe–Fe pairs at 5.73 Å and in none at 8.10 Å. The spins form alternating (100) layers, 4.1 Å apart.", "This is the lowest state found from four collinear starts. The list's distances and energies, per Fe, are from rougher runs with fewer k-points, on the structure relaxed from parallel spins. With the full k-points, and relaxed only where that promised a gain, this state lies 6.8 meV per Fe below parallel spins. Relaxing this order promised next to no gain, so its structure is the one to which the parallel start relaxed. In the list, the state at +2870 is a metal."]}}